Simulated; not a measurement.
{"formula": "RbLi7Si2O8", "space_group": "C2/m", "property": "relaxed structure and formation energy", "method": {"name": "r²SCAN", "program": "dft", "known_error": "On oxides and halides in our tests, it missed measured formation enthalpies by 0.07 eV per atom and volumes by 1% on average. Its competing phases and elements may have used one too. Put on one zero, their energies agreed within 0.13 meV per atom in nine of ten, but about one magnetic run in fifty ended in another state."}, "notes": ["A learned potential took the relaxation's first steps, and DFT finished it. No distortion of lower symmetry was looked for, except any that an order of spins or orbitals brings, so the crystal may be unstable against one.", "The hull is built from a list of measured and predicted phases of these elements, in the same method. Most of those were relaxed by a learned potential and then loosely by DFT, which in a few left the potential's cell as it was.", "A label such as Li1 counts that element's sites, in the structure's order.", "The formation energy is relative to bcc Rb, bcc Li, diamond Si and O₂ molecules.", "Our list of phases has no other structure of this formula, so none was compared.", "The gap in r²SCAN is typically 20 to 30% too narrow, by our tests."], "values": {"formation_energy_eV_per_atom": -2.516, "energy_above_hull_meV_per_atom": 0, "cohesive_energy_eV_per_atom": 4.95, "band_gap_eV": 5.67, "gap_is_direct": false, "least_direct_gap_eV": 5.71, "density_g_per_cm3": 2.77, "volume_Å3_per_atom": 10.6, "magnetic_order": "none", "dimensions_of_bonding": 3, "is_polar": false, "nearest_neighbours_Å": {"Si–O": 1.64, "Li–O": 1.88, "Rb–O": 2.94}, "neighbours": {"Rb": "8 O at 2.94 to 3.05 Å [RbO₈ cube; 1 more O at 3.57 Å]", "Li1": "4 O (2 at 2.00 and 2 at 2.06 Å) [LiO₄ square, angles 81 to 99°]", "Li2, Li3 and Li4": "4 O at 1.88 to 2.03 Å [LiO₄, with angles of 82 to 180°]", "Li5 and Li6": "5 O (3 at 1.88 to 1.92 and 2 at 2.40 to 2.61 Å)", "Si1 and Si2": "4 O at 1.64 to 1.65 Å [SiO₄ tetrahedron, angles 105 to 115°]", "O1, O2, O3 and O4": "1 Si at 1.64 to 1.65 Å and 4 Li at 1.88 to 2.06 Å", "O5 and O6": "1 Si at 1.64 Å, 4 Li (2 at 1.91 to 2.03 and 2 at 2.40 to 2.61 Å) and 2 Rb at 2.94 to 3.05 Å"}, "shortest_distances_of_other_pairs_Å": {"Li–Li": 2.46, "Li–Si": 2.51, "Rb–Li": 3.08, "Rb–Rb": 3.21, "Rb–Si": 3.4, "Si–Si": 3.89}, "lowest_mixture_of_other_formulas": [{"formula": "Li4SiO4", "space_group": "P-1", "share_of_atoms": 0.75, "formation_energy_eV_per_atom": -2.551, "structure_is_from": "the Materials Project"}, {"formula": "Rb2Li2SiO4", "space_group": "P-1", "share_of_atoms": 0.25, "formation_energy_eV_per_atom": -2.393, "structure_is_from": "the Materials Project"}], "energy_above_that_mixture_meV_per_atom": -4}, "structure": {"cell": {"a": 15.568, "b": 6.341, "c": 7.73, "beta": 90.54}, "sites": [["Rb", "4i", 0.2446, 0, 0.4689], ["Li", "2a", 0, 0, 0], ["Li", "2b", 0, 0.5, 0], ["Li", "4i", 0.0672, 0, 0.2897], ["Li", "4i", 0.3569, 0, 0.1343], ["Li", "8j", 0.0687, 0.2542, 0.633], ["Li", "8j", 0.1843, 0.2572, 0.1322], ["Si", "4i", 0.1468, 0, 0.861], ["Si", "4i", 0.4296, 0, 0.7066], ["O", "4i", 0.0522, 0, 0.7641], ["O", "4i", 0.1279, 0, 0.0697], ["O", "4i", 0.384, 0, 0.8975], ["O", "4i", 0.467, 0, 0.2506], ["O", "8j", 0.0984, 0.2831, 0.3944], ["O", "8j", 0.1965, 0.2172, 0.8063]], "relaxed_in": "r²SCAN", "before_relaxation": {"source": "a calculated one from the Materials Project", "space_group": "C2/m", "cell": {"a": 15.758, "b": 6.41, "c": 7.829, "beta": 90.52}, "sites": [["Rb", "4i", 0.2448, 0, 0.4695], ["Li", "2a", 0, 0, 0], ["Li", "2b", 0, 0.5, 0], ["Li", "4i", 0.0677, 0, 0.287], ["Li", "4i", 0.3577, 0, 0.1354], ["Li", "8j", 0.0671, 0.2543, 0.6314], ["Li", "8j", 0.1848, 0.2578, 0.1296], ["Si", "4i", 0.1466, 0, 0.86], ["Si", "4i", 0.4294, 0, 0.7073], ["O", "4i", 0.0522, 0, 0.7635], ["O", "4i", 0.1278, 0, 0.0683], ["O", "4i", 0.384, 0, 0.8979], ["O", "4i", 0.4675, 0, 0.2501], ["O", "8j", 0.0982, 0.2831, 0.3937], ["O", "8j", 0.1964, 0.2172, 0.8062]]}}, "notes_on_the_results": {"notes": ["Through their 4 O, Li1 and Li2 each share edges with 2 Li and 2 Si, and corners with 8 Li (Li–O–Li 120 to 124°). Through their 4 O, Li3 and Li4 each share edges with 5 Li, and corners with 2 Li (Li–O–Li 104 to 105°) and 4 Si. Through their 5 O, Li5 and Li6 each share edges with 3 Li and 2 Si, and corners with 9 Li (Li–O–Li 104 to 159°) and 1 Si. Through its 4 O, each Si shares edges with 5 Li, and corners with 6 Li. That count leaves out Rb.", "The relaxed crystal is itself among the listed phases, one from the Materials Project, and the Materials Project or the COD lists a sample in its space group.", "No moments survive from a start with parallel spins.", "The band gap is indirect, from a point near k = (0, 0.33, 0) to Γ. The least direct gap lies at Γ. Here k is in the reciprocal axes of the conventional cell."]}, "run_times": {"relaxation_and_ground_state": ["The learned potential PET-MAD, first guess at the structure, which DFT may not use (36 atoms): 19 s on 4 vCPUs (AMD EPYC).", "r²SCAN single point, 2 runs (36 atoms): 12 s (30 k-points, spin-polarised) and 16 s (96 k-points) on 16 vCPUs.", "r²SCAN relaxation (36 atoms, 30 k-points, 6 steps): 10 s on 16 vCPUs (AMD EPYC).", "r²SCAN single point with band energies, 3 runs (36 atoms, 30 k-points): from 8 s (bands at 15 k-points) to 14 s (bands at 79 k-points) on 16 vCPUs (AMD EPYC), summing to 31 s.", "Together these used 20 vCPU-minutes."]}}